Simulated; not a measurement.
{"formula": "Ca3PtCu3", "space_group": "C2/m", "property": "plasma frequency and Fermi velocity", "method": {"name": "r²SCAN", "program": "The DFT code and BoltzTraP2 26.3.1", "known_error": "In our tests on 28 metals, its plasma frequencies missed the measured ones by 13% in the median and were mostly too high, most of all in the magnets Fe and FeSn, at 1.7 and 2.6 times the measured."}, "notes": ["BoltzTraP2 interpolated the bands from 4591 irreducible k-points. The sums over the Fermi surface are at 300 K, without spin–orbit coupling. The plasma frequency is Drude's, unscreened. All electrons are taken to have one mean free path λ, which isn't calculated. Correlations that make electrons heavier are left out."], "values": {"plasma_frequency_eV": 3.34, "rms_fermi_velocity_1e5_m_per_s": 5.38, "resistivity_times_mean_free_path_1e-16_ohm_m2": 25.3, "lowest_plasma_frequency_eV": 2.83, "highest_plasma_frequency_eV": 3.63, "resistivity_times_mean_free_path_along_best_axis_1e-16_ohm_m2": 22.0, "resistivity_times_mean_free_path_along_worst_axis_1e-16_ohm_m2": 35.4}, "structure": {"cell": {"a": 10.333, "b": 4.253, "c": 14.61, "beta": 109.75}, "sites": [["Ca", "4i", 0.046, 0, 0.3925], ["Ca", "4i", 0.1069, 0, 0.9226], ["Ca", "4i", 0.2576, 0, 0.2402], ["Pt", "4i", 0.2528, 0, 0.615], ["Cu", "4i", 0.3711, 0, 0.4632], ["Cu", "4i", 0.406, 0, 0.9233], ["Cu", "4i", 0.4504, 0, 0.7718]], "relaxed_in": "r²SCAN", "starting_structure": "a calculated one from the Alexandria database"}, "ground_state": {"method": "r²SCAN", "program": "dft", "energy_above_hull_meV_per_atom": 88, "magnetic_order": "none"}, "notes_on_the_results": {"notes": ["The plasma frequency is 3.63 eV at 2° from the normal to the ab plane, 3.50 along b and 2.83 at 2° from a, with a root mean square of 3.34. On their own k-mesh, these sums have 0.32 states per eV and atom at the Fermi level.", "The resistivity times λ is 22.0 × 10⁻¹⁶ Ω m² at 7° from the normal to the ab plane, 22.2 along b and 35.4 at 7° from a, with a harmonic mean of 25.3."]}, "run_times": {"this_property": ["r²SCAN single point with band energies, 15 runs (14 atoms, 144 k-points): from 23 s (bands at 82 k-points) to 2.0 min (bands at 766 k-points) on 16 vCPUs, summing to 16 min.", "BoltzTraP2, band interpolation and Boltzmann transport, 4 runs (14 atoms, 7 bands): from 4 s (82 irreducible k-points) to 12 s (1,564 irreducible k-points) on 4 vCPUs (Intel Xeon), summing to 27 s.", "BoltzTraP2, band interpolation and Boltzmann transport (14 atoms, 7 bands, 4,591 irreducible k-points): 48 s on 32 vCPUs (AMD EPYC).", "Together these used 4.8 vCPU-hours."]}}